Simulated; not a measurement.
{"subject": "Diffusion of one W adatom on Pt(111) with a quarter monolayer of S", "series": ["Adatoms on Pt(111) with a quarter monolayer of S, in which the adatom changes", "W adatoms on Pt(111), with a quarter monolayer of an adsorbate, in which the adsorbate changes"], "substrate": "The cell has Pt₆₄S₄ and one adatom, in 11.10 × 11.10 Å at 60°, and is 23.9 Å high. It was cut from the fcc crystal (a = 3.926 Å in r²SCAN+rVV10), with close-packed rows along x, and its lowest 32 atoms are held. The added element's arrangement is a chosen model, p(2×2) and begun in the fcc hollows, and wasn't compared with others, such as mixed, clustered or misfitted ones. The clean slab was relaxed in each semilocal method, also from one random shake, which found nothing lower by over 0.02 eV. No other reconstruction was tried, whatever the real face does.", "method": {"r²SCAN+rVV10": "Plane-wave PAW in the DFT code, with a cutoff of 570 eV (the middle of a smooth one), 3 × 3 k-points centred on Γ, Gaussian smearing of 0.15 eV extrapolated to zero, and a dipole correction. Sites and saddles were run without spin, unless a test of each found a lower magnetic state. Each site and saddle is converged to 0.03 eV/Å on DFT's own forces, and each saddle's DFT curvature along its path is negative or nearly zero, unless a doubt says otherwise. Forces had an SCF tolerance of 1e-6 eV an atom, which is looser than the default. Each energy had the default, and the program's search for lower electronic states.", "PBEsol": "Converged in the same way at its own lattice constant (-0.2%), with a cutoff of 420 eV. Its points began at r²SCAN+rVV10's, and it had no search of its own for other sites or paths.", "RPBE": "Converged in the same way at its own lattice constant (+1.7%), with a cutoff of 420 eV. Its points began at r²SCAN+rVV10's, and it had no search of its own for other sites or paths.", "search": "The learned potential PET-MAD-S v1.6.0 and then PET-OMat-S v1.0.0, corrected to this case's 59 r²SCAN+rVV10 points, proposed the structures. From 11 unlike places it found 10 sites and traced 15 paths between sites. Exchange with the surface's atoms isn't covered. Every energy here is DFT's, but which sites a saddle joins, and the stability of each point in other directions, rest on that corrected potential.", "left_out": "The energies have no zero-point or thermal part, and no spin–orbit coupling. The cell is neutral, and the surface has no defects but those named."}, "known_errors": ["No measurement on a strained, capped, alloyed or partly covered metal was compared. Against 87 measured barriers on flat faces, mostly of metals, r²SCAN+rVV10's median error is 26% (0.08 eV), more often too high than too low, which misses our mark of 20%. Between cases that share an adatom or a substrate and differ by over 0.1 eV, it has the right order in 169 of 186 pairs, with a mean error of 47% of the mean difference. The measurements have errors too, and those of different laboratories sometimes differ severalfold. On the 67 that all three have, the median errors are 25% in r²SCAN+rVV10, 26% in PBEsol and 19% in RPBE.", "Against 26 measured adsorption energies of metal atoms, nearly all on metals, r²SCAN+rVV10's median error is 26% (0.53 eV; always guessing the measured median gives 15%), and it binds too strongly in 21. That misses our mark of 10%.", "A harder search from other starts, begun on another potential, was made for 24 random cases of this sort. It changed none of 31 barriers by over 0.03 eV, and 2 more had a value in only one of the searches. Rearranged structures are only met by chance, and it met one over 0.1 eV below the usual search's lowest in 1 of those cases. In one its lowest site was 1.6 eV (20%) higher.", "In 15 random cases on flat metals, two more layers with a finer k-mesh and more vacuum changed barriers by a mean of 0.01 eV (2% of their mean size) and at most 0.03 eV, and adsorption energies by a mean of 0.04 eV (1% or less of their mean size) and at most 0.14 eV. In 1 case the larger cell gave no barrier. In one more the two cells' lowest sites were unlike structures, 2.8 eV apart.", "In 11 random cases on flat metals, a wider cell changed barriers by a mean of 0.01 eV (3% of their mean size) and at most 0.07 eV, and adsorption energies by a mean of 0.04 eV (1% of their mean size) and at most 0.11 eV. In one more the two cells' lowest sites were unlike structures, 1.1 eV apart."], "meanings": "An adsorption energy is from the clean slab and the free atom, and is negative where the atom binds. A barrier for hopping is the highest saddle on the lowest route that was found from the adatom's lowest site to a copy of it, less that site's energy. A structure counts as rearranged, and not as a site, if an atom of the slab has left its place, or if the adatom lies over 2 Å below where it would touch the slab from above (by covalent radii). The capping S isn't counted in that height, so a site may lie between the caps or under them. At a site the S may have moved to the next hollow, but not off the slab.", "doubts": ["Some of these results are doubtful; see the notes after them."], "energies_eV": {"barrier for hopping, in the easiest direction": {"r²SCAN+rVV10": 0.9, "PBEsol": 0.826, "RPBE": 0.707}, "adsorption energy": {"r²SCAN+rVV10": -6.611, "PBEsol": -7.142, "RPBE": -6.206}}, "agreement_between_methods": ["The barrier for hopping spans 0.193 eV among these 3 methods, or 24% of their mean size.", "The adsorption energy spans 0.936 eV among these 3 methods, or 14% of their mean size.", "They agree on the sign of each energy that more than one of them gives."], "rates_per_second": {"about": "At 25, 100, 250 and 400 °C, for crossing one copy of that saddle from the site that its barrier counts from, by transition-state theory with no tunnelling or recrossing. The prefactors haven't been checked against measurements, and an error of 0.1 eV in a barrier changes a rate 49-fold at 25 °C and 5.6-fold at 400 °C.", "hopping, in the easiest direction": {"prefactor": "6.2e12, 7.8e12, 1.1e13, 1.4e13 (assumed to be kT/h, so these rates may be tenfold off or more)", "r²SCAN+rVV10": "3.8e-3, 5.4e0, 2.3e4, 2.6e6", "PBEsol": "6.8e-2, 5.4e1, 1.2e5, 9.2e6", "RPBE": "7.0e0, 2.2e3, 1.7e6, 7.1e7", "fastest_over_slowest": "1.8e3, 4.0e2, 72, 28"}}, "routes_in_r²SCAN+rVV10": {"barrier for hopping, in the easiest direction": "Routes of this height span the whole plane. On the corrected potential one of them has 4 moves, of 1.3, 1.4, 1.4 and 1.4 Å, and advances by (2.8, -4.8) Å."}, "sites_and_saddles_in_r²SCAN+rVV10": {"lowest site": {"nearest_neighbours_A": "1 S at 2.21, 1 S at 2.23, 2 Pt at 2.38", "height_over_the_clean_slab's_outermost_atom_A": 0.21, "most_displaced_atom_of_the_slab": "S, by 1.99 Å, with its neighbours 1 W at 2.21 Å", "adatom's_Bader_charge_e": 1.58, "adatom's_Hirshfeld_moment_muB": 0.0, "change_in_the_work_function_eV": 0.27, "atoms_around_the_adatom_A": "W 0.00 0.00 0.00; S -1.77 -1.07 0.79; S 1.79 1.06 0.79; Pt -0.70 1.39 -1.81; Pt 0.78 -1.30 -1.84; Pt -2.10 -1.24 -1.59; Pt 2.11 1.29 -1.58; Pt -3.37 1.18 -1.77; Pt 3.52 -1.13 -1.75; Pt -0.71 -3.60 -1.82; Pt 0.76 0.43 -4.06; Pt 0.77 3.66 -1.82"}, "saddle of the hop": {"energy_over_the_lowest_site_eV": 0.9, "nearest_neighbours_A": "1 S at 2.13, 1 Pt at 2.36, 1 Pt at 2.37, 1 Pt at 2.52", "height_over_the_clean_slab's_outermost_atom_A": 0.16, "most_displaced_atom_of_the_slab": "S, by 3.09 Å, with its neighbours 1 W at 2.13 Å", "adatom's_Bader_charge_e": 1.55, "adatom's_Hirshfeld_moment_muB": 0.0, "change_in_the_work_function_eV": 0.44, "adatom's_rough_share_of_the_motion_along_the_path": 0.35, "atoms_around_the_adatom_A": "W 0.00 0.00 0.00; S 0.48 0.27 2.06; Pt -0.19 1.72 -1.61; Pt 1.32 -0.98 -1.70; Pt -1.71 -0.88 -1.63; S -1.56 -2.60 -0.10; Pt 2.51 1.52 -1.73; Pt -2.91 1.50 -1.68; Pt -0.16 -3.37 -1.70"}, "other site 1": {"energy_over_the_lowest_site_eV": 0.779, "nearest_neighbours_A": "1 S at 2.20, 2 Pt at 2.34, 1 Pt at 2.68, 1 Pt at 2.78", "height_over_the_clean_slab's_outermost_atom_A": 0.07, "most_displaced_atom_of_the_slab": "S, by 1.57 Å, with its neighbours 1 W at 2.20 Å", "adatom's_Bader_charge_e": 1.37, "adatom's_Hirshfeld_moment_muB": 0.0, "change_in_the_work_function_eV": -0.18, "atoms_around_the_adatom_A": "W 0.00 0.00 0.00; S -1.67 -0.97 1.05; Pt -0.88 1.33 -1.71; Pt 0.71 -1.42 -1.71; Pt 1.93 1.12 -1.49; Pt -2.10 -1.21 -1.37; Pt 3.39 -1.27 -1.60; Pt 0.60 3.57 -1.60; Pt 0.65 0.38 -3.92; Pt -0.75 -3.67 -1.74; Pt -3.55 1.18 -1.74"}}, "clean_surface": {"work_function_eV": {"r²SCAN+rVV10": 5.18, "PBEsol": 5.07, "RPBE": 4.98}}, "free_atom": {"moment_muB": {"r²SCAN+rVV10": 6.0, "PBEsol": 6.0, "RPBE": 6.0}, "note": "Each is that method's lowest state, while the real atom has 4 unpaired electrons (by ASE's table)."}, "notes_on_the_results": {"doubts": ["At the saddle of the hop one Pt–S bond has gone from 2.25 to 4.00 Å, with that S 2.13 Å from the adatom. So that barrier is of a move that breaks or stretches such a bond, and only the corrected potential says that it's remade afterwards.", "For the lowest site, saddle of the hop, other site 1 and clean slab, the program warned in r²SCAN+rVV10 that it couldn't rule out a lower magnetic state."]}, "run_times": ["r²SCAN+rVV10 relaxation of a bulk metal in the DFT code (1 atoms): 10 s on 8 vCPUs (AMD EPYC).", "r²SCAN+rVV10 relaxation of a clean slab (68 atoms): 1,325 s on 16 vCPUs (AMD EPYC).", "search for sites and paths on the learned potential PET-MAD-S v1.6.0 (69 atoms): 1,667 s on 8 vCPUs (AMD EPYC).", "r²SCAN+rVV10 single points that steer the search in the DFT code, 13 runs (69 atoms): 12 to 25 s each on one H100.", "search for sites and paths on the learned potential PET-OMat-S v1.0.0, corrected to the DFT points so far (69 atoms): 501 s on 16 vCPUs (Intel Xeon).", "search for sites and paths on the learned potential PET-OMat-S v1.0.0, corrected to the DFT points so far, 4 runs (69 atoms): 351 to 840 s each on 8 vCPUs (AMD EPYC, Intel Xeon).", "r²SCAN+rVV10 points that settle a minimum, and its search for lower states, in the DFT code, 3 runs (69 atoms): 87 to 99 s each on one H100.", "r²SCAN+rVV10 points that settle a saddle, and its search for lower states, in the DFT code, 7 runs (69 atoms): 27 to 120 s each on one H100.", "r²SCAN+rVV10 single point of a clean slab, with the search for lower states, in the DFT code (68 atoms): 2,494 s on 16 vCPUs (AMD EPYC 9755).", "r²SCAN+rVV10 states of a free atom in the DFT code (1 atoms): 43 s on 8 vCPUs (AMD EPYC).", "PBEsol relaxation of a bulk metal in the DFT code (1 atoms): 7 s on 8 vCPUs (AMD EPYC).", "PBEsol relaxation of a clean slab, 2 runs (68 atoms): 37 to 394 s each on 16 vCPUs (AMD EPYC 9755, Intel Xeon).", "PBEsol single point of a clean slab, with the search for lower states, in the DFT code (68 atoms): 410 s on 16 vCPUs (Intel Xeon 6975P-C).", "PBEsol states of a free atom in the DFT code (1 atoms): 13 s on 8 vCPUs (AMD EPYC).", "PBEsol points that settle a minimum, and its search for lower states, in the DFT code (69 atoms): 36 s on one H100.", "PBEsol points that settle a saddle, and its search for lower states, in the DFT code, 2 runs (69 atoms): 33 to 40 s each on one H100.", "RPBE relaxation of a bulk metal in the DFT code (1 atoms): 8 s on 8 vCPUs (AMD EPYC).", "RPBE relaxation of a clean slab, 2 runs (68 atoms): 51 to 275 s each on 16 vCPUs (AMD EPYC, AMD EPYC 9755).", "RPBE single point of a clean slab, with the search for lower states, in the DFT code (68 atoms): 532 s on 16 vCPUs (AMD EPYC 9755).", "RPBE states of a free atom in the DFT code (1 atoms): 13 s on 8 vCPUs (AMD EPYC).", "RPBE points that settle a minimum, and its search for lower states, in the DFT code (69 atoms): 30 s on one H100.", "RPBE points that settle a saddle, and its search for lower states, in the DFT code, 2 runs (69 atoms): 32 to 48 s each on one H100."]}